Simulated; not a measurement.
{"formula": "Ru2SnGe", "space_group": "P4/mmm", "property": "relaxed structure and formation energy", "method": {"name": "r²SCAN", "program": "dft", "known_error": "On alloys and other crystals with few anions or none in our tests, it missed measured formation enthalpies by 0.05 eV per atom and volumes by 1.5% on average. Its competing phases and elements may have used any of our builds. Put on one zero, their energies agreed within 0.13 meV per atom in nine of ten, but about one magnetic run in fifty ended in another state."}, "notes": ["A learned potential took the relaxation's first steps, and DFT finished it. No distortion of lower symmetry was looked for, except any that an order of spins or orbitals brings, so the crystal may be unstable against one.", "The values with spin–orbit coupling rest on a further run, with no atom moved. All the others leave it out.", "The hull is built from a list of measured and predicted phases of these elements, in the same method. Most of those were relaxed by a learned potential and then loosely by DFT, which in a few left the potential's cell as it was.", "In our tests the cohesive energies of 22 transition metals missed by 0.4 eV per atom on average, and a compound carries its elements' errors in proportion.", "The states at the Fermi level are averaged over about 0.1 eV.", "The formation energy is relative to hcp Ru, grey Sn and diamond Ge.", "Our list of phases has no other structure of this formula, so none was compared.", "r²SCAN puts grey tin, the reference for Sn, about 0.1 eV per atom too far below white tin, the metal (against the real difference in Mehl et al., arXiv:2010.07168). So a metal's formation energy can be about 0.1 eV too high for each Sn atom, as our fit to measured intermetallics also finds, with a wide scatter. That changes its energy above the hull only where elemental Sn is a competing phase."], "structure": {"cell": {"a": 3.094, "c": 6.302}, "sites": [["Ru", "2g", 0, 0, 0.2686], ["Sn", "1c", 0.5, 0.5, 0], ["Ge", "1d", 0.5, 0.5, 0.5]], "relaxed_in": "r²SCAN", "before_relaxation": {"source": "a calculated one from the Alexandria database", "space_group": "P4/mmm", "cell": {"a": 3.121, "c": 6.375}, "sites": [["Ru", "2g", 0, 0, 0.2692], ["Sn", "1c", 0.5, 0.5, 0], ["Ge", "1d", 0.5, 0.5, 0.5]]}}, "values": {"formation_energy_eV_per_atom": -0.106, "energy_above_hull_meV_per_atom": 92, "cohesive_energy_eV_per_atom": 5.04, "band_gap_eV": 0.0, "states_at_fermi_level_per_eV_per_atom": 0.19, "unenhanced_sommerfeld_coefficient_mJ_per_K2_per_mol_of_atoms": 0.45, "density_g_per_cm3": 10.83, "volume_Å3_per_atom": 15.08, "magnetic_order": "none", "formation_energy_with_spin_orbit_eV_per_atom": -0.103, "band_gap_with_spin_orbit_eV": 0.0, "states_at_fermi_level_with_spin_orbit_per_eV_per_atom": 0.19, "dimensions_of_bonding": 3, "is_polar": false, "nearest_neighbours_Å": {"Ru–Ge": 2.63, "Ru–Sn": 2.77}, "neighbours": {"Ru": "4 Ge at 2.63 Å, 4 Sn at 2.77 Å and 5 Ru (1 at 2.92 and 4 at 3.09 Å)", "Sn": "8 Ru at 2.77 Å, 4 Sn at 3.09 Å and 2 Ge at 3.15 Å", "Ge": "8 Ru at 2.63 Å, 4 Ge at 3.09 Å and 2 Sn at 3.15 Å"}, "lowest_mixture_of_other_formulas": [{"formula": "Ru2Ge3", "space_group": "Pbcn", "share_of_atoms": 0.417, "formation_energy_eV_per_atom": -0.326, "structure_is_from": "the Materials Project"}, {"formula": "Ru2Sn3", "space_group": "P-4c2", "share_of_atoms": 0.417, "formation_energy_eV_per_atom": -0.151, "structure_is_from": "the Materials Project"}, {"formula": "Ru", "share_of_atoms": 0.167}], "energy_above_that_mixture_meV_per_atom": 92}, "notes_on_the_results": {"notes": ["No lower state came from starting with parallel spins.", "Its electrons could fill whole bands, but these overlap the next by at least 1.20 eV."]}, "run_times": {"relaxation_and_ground_state": ["The learned potential PET-MAD, first guess at the structure, which DFT may not use (4 atoms): 14 s on 4 vCPUs (Intel Xeon).", "r²SCAN single point, 4 runs (4 atoms): from 4 s (512 k-points, light settings) to 8 s (144 k-points, spin-polarised) on 4 vCPUs (Intel Xeon), summing to 23 s.", "r²SCAN relaxation (4 atoms, 576 k-points, 5 steps): 14 s on 4 vCPUs (Intel Xeon).", "r²SCAN relaxation (4 atoms, 3,388 k-points, 6 steps): 12 s on 16 vCPUs (AMD EPYC).", "r²SCAN single point with band energies (4 atoms, 810 k-points, bands at 306 k-points): 9 s on 4 vCPUs (Intel Xeon).", "r²SCAN single point with density of states (4 atoms, 2,250 k-points): 13 s on 4 vCPUs (Intel Xeon).", "r²SCAN+SOC single point with density of states (4 atoms, 2,250 k-points): 18 s on 16 vCPUs (AMD EPYC).", "Together these used 13 vCPU-minutes."]}}